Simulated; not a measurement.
{"formula": "FeNi2AuN", "space_group": "P4/mmm", "property": "Mössbauer parameters", "of": {"nucleus": "197Au"}, "method": {"name": "r²SCAN", "program": "dft", "known_error": "Those of linear gold(I) were 11 to 38% too small, and those of square-planar gold(III) up to 1.9 mm/s off, most of all where the measured one is near zero. These runs use the DFT code's usual PAW data, as the ground state did."}, "notes": ["The hyperfine field rests on the calculated magnetic order, leaves out its orbital and dipolar parts, which can be as large, and isn't given as a value. It has hardly been tested at this nucleus, and may be several times off.", "Spin–orbit coupling is left out, which can move the gradients at and beside Au. In our tests it moved some heavy elements' by next to nothing, and Bi's in Bi₂Se₃ by over half.", "The gradients are those of the magnetic state, whose order, uneven filling of the orbitals or slight distortion can give a site a gradient or an asymmetry that the structure's symmetry forbids.", "The remaining notes are on the crystal's structure and ground state.", "r²SCAN can give a metal moments that are too large, or that the real one lacks, and can choose the wrong order."], "structure": {"cell": {"a": 3.832, "c": 3.855}, "sites": [["Fe", "1a", 0, 0, 0], ["Ni", "2e", 0, 0.5, 0.5], ["Au", "1c", 0.5, 0.5, 0], ["N", "1b", 0, 0, 0.5]], "relaxed_in": "r²SCAN", "starting_structure": "a calculated one from the Alexandria database"}, "values": {"sites": {"Au": {"isomer_shift_mm_per_s": null, "quadrupole_splitting_mm_per_s": -0.18, "Vzz_1e21_V_per_m2": -1.73, "asymmetry": 0, "Vzz_axis": "along c", "contact_hyperfine_field_T": null}}}, "ground_state": {"method": "r²SCAN", "program": "dft", "energy_above_hull_meV_per_atom": 0, "magnetic_order": "antiferromagnetic"}, "notes_on_the_results": {"notes": ["The parameters are for atoms at rest. Velocities are for the γ ray of 77.3 keV. The splitting has the sign of eQVzz, for the ground level's tabulated quadrupole moment Q of +547 mb (Stone, IAEA, INDC(NDS)-0833, 2021).", "At Au the isomer shift comes out as +2.14 mm/s.", "At Au the calculation gives a contact hyperfine field of size 55.6 T.", "By Löwdin's projections in the DFT code, Au's d orbitals hold 9.72 electrons, and dxy + dx²−y² − (dxz + dyz)/2 − dz² is −0.04, with z along the axis of Vzz. These counts move charge from anions to cations, so they compare only between sites with like neighbours, and to about 0.03 electron. A positive imbalance makes Vzz more positive, but uneven p orbitals, which aren't counted, often outweigh it.", "The isomer shift is against a source in Pt, from the density at the nucleus by a straight line that is fitted to the measured shifts of 12 sites. It misses those by nearly a fifth of their range, so the shift isn't given as a value."]}, "run_times": {"this_property": ["r²SCAN single point with electric field gradients (10 atoms, 3,388 k-points, spin-polarised): 81 s on 16 vCPUs (Intel Xeon).", "r²SCAN single point with electric field gradients on a coarser k-mesh as a check (10 atoms, 1,620 k-points, spin-polarised): 77 s on 4 vCPUs (Intel Xeon).", "r²SCAN single point (10 atoms, 810 k-points, spin-polarised): 54 s on 4 vCPUs (AMD EPYC).", "Together these used 30 vCPU-minutes."]}}